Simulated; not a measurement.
{"formula": "PbSb2Te4", "space_group": "R-3m", "property": "relaxed structure and formation energy", "method": {"name": "r²SCAN+rVV10", "program": "dft", "known_error": "On layered crystals in our tests, it missed measured formation enthalpies by 0.08 eV per atom and volumes by 1.9% on average. Its competing phases and elements may have used any of our builds. Put on one zero, their energies agreed within 0.13 meV per atom in nine of ten, but about one magnetic run in fifty ended in another state."}, "notes": ["A learned potential took the relaxation's first steps, and DFT finished it. No distortion of lower symmetry was looked for, except any that an order of spins or orbitals brings, so the crystal may be unstable against one.", "The hull is built from a list of measured and predicted phases of these elements, in the same method. Most of those were relaxed by a learned potential and then loosely by DFT, which in a few left the potential's cell as it was.", "Without spin–orbit coupling, which lowers free atoms of Tl, Pb, Bi and Po, the cohesive energy is too high.", "A label such as Te1 counts that element's sites, in the structure's order.", "The formation energy is relative to fcc Pb, rhombohedral Sb and trigonal Te.", "Our list of phases has no other structure of this formula, so none was compared.", "Without spin–orbit coupling, the gap in r²SCAN+rVV10 of a compound of Pb, Bi or Po can be far wider than the real one, as it is in PbTe and Bi₂Te₃.", "With spin–orbit coupling a gap in r²SCAN+rVV10 is usually too narrow, so it needn't be nearer the real one than the gap without."], "caution": "Some of these results are doubtful; see the notes after them.", "values": {"formation_energy_eV_per_atom": -0.225, "energy_above_hull_meV_per_atom": 7, "cohesive_energy_eV_per_atom": 2.9, "band_gap_eV": 0.48, "gap_is_direct": true, "least_direct_gap_eV": 0.48, "density_g_per_cm3": 6.87, "volume_Å3_per_atom": 33.21, "magnetic_order": "none", "formation_energy_with_spin_orbit_eV_per_atom": -0.196, "band_gap_with_spin_orbit_eV": 0.0, "states_at_fermi_level_with_spin_orbit_per_eV_per_atom": null, "dimensions_of_bonding": 2, "is_polar": false, "nearest_neighbours_Å": {"Sb–Te": 3.01, "Pb–Te": 3.21}, "neighbours": {"Pb": "6 Te at 3.21 Å [PbTe₆ octahedron, angles 86 to 94°]", "Sb": "6 Te (3 at 3.01 and 3 at 3.19 Å) [SbTe₆ octahedron, angles 86 to 93°]", "Te1": "3 Sb at 3.01 Å", "Te2": "3 Sb at 3.19 Å and 3 Pb at 3.21 Å"}, "lowest_mixture_of_other_formulas": [{"formula": "PbSb6Te10", "space_group": "R-3m", "share_of_atoms": 0.809, "formation_energy_eV_per_atom": -0.171, "structure_is_by_analogy": true}, {"formula": "PbTe", "space_group": "Fm-3m", "share_of_atoms": 0.191, "formation_energy_eV_per_atom": -0.489, "structure_is_from": "the Materials Project"}], "energy_above_that_mixture_meV_per_atom": 7}, "structure": {"cell": {"a": 4.363, "c": 42.3}, "sites": [["Pb", "3a", 0, 0, 0], ["Sb", "6c", 0, 0, 0.4265], ["Te", "6c", 0, 0, 0.132], ["Te", "6c", 0, 0, 0.2862]], "relaxed_in": "r²SCAN+rVV10", "before_relaxation": {"source": "a calculated one from the Materials Project", "space_group": "R-3m", "cell": {"a": 4.386, "c": 43.188}, "sites": [["Pb", "3a", 0, 0, 0], ["Sb", "6c", 0, 0, 0.4249], ["Te", "6c", 0, 0, 0.1295], ["Te", "6c", 0, 0, 0.287]]}}, "notes_on_the_results": {"notes": ["The values with spin–orbit coupling rest on a further run, with no atom moved. All the others leave it out. In our tests on four compounds of Pb, formation energies lay 0.12 eV per atom below measured enthalpies on average without the coupling, and 0.03 below with it. Its states at the Fermi level have no value with spin–orbit coupling, since the mesh of k-points doesn't resolve so few.", "With a gap as narrow as this crystal's, r²SCAN+rVV10 can put the wrong valley lowest, as it does in Ge.", "Through its 6 Te, Pb shares edges with 6 Pb and 6 Sb, and corners with 6 Sb. Through its 6 Te, Sb shares edges with 3 Pb and 6 Sb, and corners with 3 Pb.", "The strongest bonds, judged by their lengths, form layers, and the shortest contact between those is Te–Te at 3.87 Å.", "The relaxed crystal is itself among the listed phases, one from the Materials Project, and the Materials Project or the COD lists a sample in its space group.", "No moments survive from a start with parallel spins.", "The band gap is direct, at the zone-boundary point k = (0, 0, 1.5). Here k is in the reciprocal axes of the conventional cell.", "With spin–orbit coupling any gap is at most 0.01 eV."]}, "run_times": {"relaxation_and_ground_state": ["r²SCAN+rVV10 single point, 2 runs (7 atoms): 4 s (64 k-points) and 5 s (49 k-points, spin-polarised) on 4 vCPUs (AMD EPYC 9R45).", "r²SCAN+rVV10 relaxation, 3 runs (7 atoms): from 11 s (49 k-points, 7 steps) to 23 s (196 k-points, 7 steps) on 4 vCPUs, summing to 48 s.", "r²SCAN+rVV10 single point with band energies, 2 runs (7 atoms, 98 k-points): 7 s (bands at 42 k-points) and 8 s (bands at 89 k-points) on 4 vCPUs (AMD EPYC 9R45).", "r²SCAN+rVV10+SOC single point with band energies (7 atoms, 64 k-points, bands at 7 k-points): 27 s on 4 vCPUs (Intel Xeon Platinum 8375C).", "r²SCAN+rVV10+SOC single point with density of states (7 atoms, 100 k-points, 800-point k-mesh for the density of states): 16 s on 16 vCPUs (AMD EPYC).", "Together these used 11 vCPU-minutes."]}}